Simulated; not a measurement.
{"formula": "YCoGa", "space_group": "Pnma", "property": "magnetocrystalline anisotropy and orbital moments", "method": {"name": "r²SCAN with spin–orbit coupling, in the projected form, by second variation, summed by tetrahedra, without the spins' canting", "program": "dft", "known_error": "On 20 ferromagnetic metals in our tests, given their measured structures and orders, it had the measured easy direction for 16 and the anisotropy constant within a factor of two for 10, but another order can reverse its sign. r²SCAN has no unique form for spins that can tilt. On 60 random magnets with small cells, in the DFT code but with smearing, older PAW data and coarser k-meshes, the spin–orbit part in its multicollinear form, which we trust less, differed from the projected form's by a median of 21%, and had the other sign for 6."}, "notes": ["The anisotropy is for 0 K, and includes the dipolar energy. We haven't tested the orbital moments against measurements.", "The remaining notes are on the crystal's structure and ground state.", "r²SCAN puts the magnetic metals Cr, Fe and Co too low in energy beside many of their compounds, so one that has been made can seem unstable, most of all where that element is among its competing phases.", "A non-collinear magnetic order, of which none was calculated, may be lower.", "r²SCAN can give a metal moments that are too large, or that the real one lacks, and can choose the wrong order."], "caution": "The crystal's structure or ground state is in some doubt; see the notes after the results.", "structure": {"cell": {"a": 7.214, "b": 4.418, "c": 6.85}, "sites": [["Y", "4c", 0.0206, 0.25, 0.1956], ["Co", "4c", 0.3447, 0.25, 0.9285], ["Ga", "4c", 0.1938, 0.25, 0.6041]], "relaxed_in": "r²SCAN", "starting_structure": "a calculated one from the Materials Project"}, "values": {"anisotropy_constant_MJ_per_m3": 0.12, "anisotropy_energy_meV_per_magnetic_atom": 0.043, "easy_axis": "a", "hard_axis": "c", "direction_is_clear_of_the_k_point_error": true, "orbital_moments_μB": {"spins along a": {"Y": -0.006, "Co": 0.071}, "spins along b": {"Y": 0.0, "Co": 0.074}}}, "ground_state": {"method": "r²SCAN", "program": "dft", "energy_above_hull_meV_per_atom": 52, "magnetic_order": "antiferromagnetic"}, "notes_on_the_results": {"notes": ["In the calculated order, spins are parallel out to 3.30 Å, and opposed in all of the Co–Co pairs at 4.30 Å and in all at 4.36 Å. The real crystal's pattern can be another.", "Spin–orbit coupling is added to the collinear state by second variation. In r²SCAN the spin moments within atomic spheres are Y ±0.03, Co ±1.51 μB.", "The easiest direction is a. Spins along b cost 0.043 meV per magnetic atom more, and along c, the hardest, 0.078. The barrier between the first two is K = 0.125 MJ/m³, to within about 0.009 from the k-points and how they are summed.", "In meV per magnetic atom, the energy along b less that along a is made of +0.044 from spin–orbit coupling in second variation with smearing, +0.002 from removing the smearing and −0.003 from the dipolar fields between the atoms (without a sample's shape). Half the change in each element's spin–orbit energy is Y +0.004, Co +0.053, Ga −0.015. That splits what two elements cause together equally between them, and would add up to the first part if second order were exact.", "Orbital moments are means over a site's atoms, projected on orthogonalised (Löwdin) atomic orbitals, in second variation, and positive where parallel to the atom's spin.", "The dipolar part is summed over the spin density of the run without spin–orbit coupling. It leaves out each atom's field on itself, taking an atom to be all the points that lie nearest to it. With touching spheres as the atoms, it would be −0.004 meV per magnetic atom, in place of −0.003.", "In its projected form, r²SCAN sees the spin density only along the direction that is being tested, so a tilt of the spins away from that direction has no exchange field. Symmetry lets the spins cant when they lie along some of these directions. The projected form leaves out the energy of that canting, which can exceed the whole anisotropy, and reverse its sign.", "The finest k-mesh has 2,000 points. The directions' energies are summed on it by tetrahedra, which have no smearing but converge more slowly with the k-mesh. The density, the spin and orbital moments and the elements' shares have a Gaussian smearing of 0.1 eV. The PAW data and the cutoff, of 561 eV, are the defaults of the DFT code.", "The remaining notes are on the crystal's structure and ground state.", "Learned potentials relaxed some other structures of this formula and put them higher, and DFT didn't calculate them, so one may still be lower."]}, "run_times": {"this_property": ["r²SCAN single point (12 atoms, 250 k-points, spin-polarised): 56 s on 8 vCPUs (Intel Xeon).", "NumPy and SciPy, dipolar sum over the spin density: 8 s on 8 vCPUs (Intel Xeon).", "r²SCAN single point with force-theorem magnetic anisotropy, continued from the converged state (12 atoms, 250 k-points, 2,000-point k-mesh for the non-self-consistent bands, spin-polarised): 6.1 min on 8 vCPUs (Intel Xeon).", "Together these used 57 vCPU-minutes."]}}